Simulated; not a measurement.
{"formula": "InSbTe3", "space_group": "R3m", "property": "lattice thermal conductivity", "of": {"temperature_K": 600}, "method": {"name": "the phonons' Boltzmann equation with three-phonon, four-phonon and isotope scattering, and wave-like tunnelling between branches, on forces from r²SCAN+rVV10", "program": "The DFT code, phono3py 4.13 and FourPhonon 1.3, with our own scripts for the force constants", "known_error": "In our tests near 300 K, some in PBEsol, crystals that were too anharmonic for this method or had imaginary modes came out at 0.3 to 4 times the measured value."}, "notes": ["The crystal is taken as perfectly ordered, and any mixing of its elements on one kind of site, as in a solid solution, would usually lower the conductivity, and greatly if their masses differ widely.", "An element's sites are numbered in the order in which the structure lists them.", "Wavevectors q are in the reciprocal axes of the conventional cell.", "The values leave out spin–orbit coupling.", "The remaining notes are on the crystal's structure and ground state.", "Without spin–orbit coupling, a narrow gap in r²SCAN+rVV10 of a compound of Sb, Te, Hg or Tl can be too wide as well as too narrow.", "With spin–orbit coupling a gap in r²SCAN+rVV10 is usually too narrow, so it needn't be nearer the real one than the gap without."], "caution": "Some of these results are doubtful; see the notes after them.", "values": {"conductivity_W_per_m_K": null}, "structure": {"cell": {"a": 4.277, "c": 30.417}, "sites": [["In", "3a", 0, 0, 0], ["Sb", "3a", 0, 0, 0.205], ["Te", "3a", 0, 0, 0.3826], ["Te", "3a", 0, 0, 0.604], ["Te", "3a", 0, 0, 0.8165]], "relaxed_in": "r²SCAN+rVV10", "starting_structure": "a calculated one, made by putting other elements into a structure from the Materials Project or the Crystallography Open Database and relaxing it with the learned potential PET-OMat"}, "ground_state": {"method": "r²SCAN+rVV10", "program": "dft", "energy_above_hull_meV_per_atom": 15, "magnetic_order": "none"}, "notes_on_the_results": {"notes": ["The conductivity isn't settled, since in displacements as large as thermal motion's at 600 K the cubic forces are 31.1% of the harmonic ones, and we trust force constants of the lattice at rest only up to 30%. The fitted force constants give no imaginary phonon.", "Its phonons' widths are on average 13.3% of their frequencies, where we trust this perturbation theory only up to 8%. Much of the heat would pass by tunnelling between modes, which this method overestimates in a crystal of weakly bound layers, chains or molecules. The solution itself came to 0.46 W/(m K), as a mean over directions. That and the figures below may be far off, and count as no values. In our tests, crystals that were too anharmonic mostly came out at 0.4 to 0.9 times their measured conductivities, but CuI at 4 times. The force constants were fitted to the forces in 166 randomly displaced supercells, with Born charges found by perturbation theory with r²SCAN.", "By direction, the solution came to 0.58 W/(m K) in the plane of a and b, and 0.23 along c. The lowest isn't settled, since much of it is tunnelling between modes, which this method overestimates across weakly bound layers or chains.", "The heat capacity is 1.28 MJ/(m³ K). In displacements as large as classical thermal motion's, the cubic forces are 31% of the harmonic ones. The strongest bonds set that figure, which says little of a loosely held atom. Over all the modes, most of which carry little heat, the phonons' widths are on average 13.3% of their frequencies. Four-phonon collisions make 20% of the scattering of those that carry the heat.", "Half of the heat is carried by phonons below 29 cm⁻¹, and nine tenths below 77, in a spectrum that reaches 169. Half is carried by free paths of over 4.8 nm, in modes that hold 1.4% of the heat capacity. Half is carried by phonons that are faster than 1.4 km/s, and half by those that live longer than 3.1 ps. These medians follow whichever modes still carry the heat, so more scattering can raise them.", "By frequency, in steps of 20 cm⁻¹ from zero, the shares of the heat are 33, 36, 15, 7, 3 and 2%, with 5% above 120. By branch, counted from the lowest at each wavevector, the first 6 carry 21, 24, 32, 5, 5 and 2%, and the other 9 together 11%.", "These are the 8 modes with the largest shares of the heat on this mesh of 2,601 wavevectors, each with its number of equivalent wavevectors, its frequency, speed and lifetime, and their joint share: branch 3 at q = (1/17, 0, 1/3), ×6, 18 cm⁻¹, 2.9 km/s, 16 ps, 4.8%; branch 3 at q = (0, 0, 1/3), ×2, 8 cm⁻¹, 2.2 km/s, 79 ps, 3.9%; branch 3 at q = (1/17, 0, 0), ×6, 17 cm⁻¹, 3.2 km/s, 8.0 ps, 3.7%; branch 2 at q = (0, 1/17, 1/3), ×6, 10 cm⁻¹, 1.6 km/s, 24 ps, 2.3%; branch 1 at q = (0, 1/17, 1/3), ×6, 8 cm⁻¹, 1.2 km/s, 34 ps, 1.6%; branch 3 at q = (1/17, 1/17, 1/3), ×12, 29 cm⁻¹, 2.8 km/s, 3.5 ps, 1.5%; branch 3 at q = (0, 1/17, 1/3), ×6, 19 cm⁻¹, 3.1 km/s, 4.1 ps, 1.4%; branch 1 at q = (1/17, 0, 0), ×6, 7 cm⁻¹, 1.5 km/s, 14 ps, 1.4%. The modes nearest Γ also stand for the longer waves that the mesh misses, so their shares, and those of the lowest frequencies, depend on the mesh. The four-phonon rates are sampled at random, so the lifetime and share of a mode that is scattered mostly that way can be far off.", "It would be 17% higher without four-phonon scattering, the same with one isotope of each element, and 1% lower by relaxation times, which treat every collision as resisting the flow. Tunnelling between modes gives 41% of it, or 0.19 W/(m K), which is left out of the shares of the heat above. Our own correction for the longest sound waves, which phono3py's mesh samples poorly, gives 5% of the conductivity. In grains of 100 nm, whose walls scatter every phonon, it is 0.43 W/(m K), or 93% as much. Of the heat in those grains, tunnelling aside, half is carried below 31 cm⁻¹ and nine tenths below 81, and the lowest three branches carry 74%. Tunnelling isn't calculated again for the mean values without four-phonon scattering, with one isotope of each element and in grains, but is held at 0.19 W/(m K).", "By the fitted force constants, the lowest optical mode at Γ is 37 cm⁻¹, moving the atoms mostly perpendicular to c, with 58% of its kinetic energy on Te (31% on Te1 and 23% on Te3), 28% on In and 14% on Sb; and the lowest mode of the waves that double the cell, at q = (0, 0, 3/2), is 16 cm⁻¹, moving the atoms mostly perpendicular to c, with 53% of its kinetic energy on Te (24% on Te1 and 15% on Te2), 25% on In and 22% on Sb. Under 40 cm⁻¹ the fit can be off by tens of cm⁻¹, and can hide a weak instability.", "At 600 K its phonons are strongly damped. Heat then also shifts their frequencies, which is left out, and can change the value by a third or more.", "A separate calculation of its harmonic spectrum, by frozen waves, found no imaginary mode at its own wavevectors."]}, "run_times": {"this_property": ["Drawing of randomly displaced supercells: 1 s on 4 vCPUs (AMD EPYC).", "r²SCAN+rVV10 single point, 170 runs: from 12 s (20 atoms, 3×3×3 k-mesh) to 50 s (20 atoms, 36 k-points) on 16 vCPUs, summing to 68 min.", "r²SCAN DFPT permittivity and Born charges with their ground state (5 atoms, 338 k-points, 968-point k-mesh for the density and further k-points of its own for the field's response): 3.9 min on 4 vCPUs (Intel Xeon 6975P-C).", "phono3py and FourPhonon, phonon Boltzmann transport with three-phonon scattering and randomly sampled four-phonon processes, after a fit of force constants to given forces (5 atoms, 2,601 three-phonon q-points): 3.7 min on 16 vCPUs (AMD EPYC).", "Together these used 19 vCPU-hours."]}}